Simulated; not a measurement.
{"formula": "Sc6Ni2Ru", "space_group": "Immm", "property": "plasma frequency and Fermi velocity", "method": {"name": "r²SCAN", "program": "The DFT code and BoltzTraP2 26.3.1", "known_error": "In our tests on 28 metals, its plasma frequencies missed the measured ones by 13% in the median and were mostly too high, most of all in the magnets Fe and FeSn, at 1.7 and 2.6 times the measured."}, "notes": ["BoltzTraP2 interpolated the bands from 729 irreducible k-points. The sums over the Fermi surface are at 300 K, without spin–orbit coupling. The plasma frequency is Drude's, unscreened. All electrons are taken to have one mean free path λ, which isn't calculated. Correlations that make electrons heavier are left out.", "These are the figures of the magnetic order that is given, and can change much with that order."], "caution": "The crystal's structure or ground state is in some doubt; see the notes after the results.", "values": {"plasma_frequency_eV": 1.7, "rms_fermi_velocity_1e5_m_per_s": 1.64, "resistivity_times_mean_free_path_1e-16_ohm_m2": 30.8, "lowest_plasma_frequency_eV": 1.4, "highest_plasma_frequency_eV": 1.87, "resistivity_times_mean_free_path_along_best_axis_1e-16_ohm_m2": 27.6, "resistivity_times_mean_free_path_along_worst_axis_1e-16_ohm_m2": 39.7, "spin_polarisation_of_current_percent": -7}, "structure": {"cell": {"a": 8.582, "b": 8.81, "c": 8.984}, "sites": [["Sc", "8l", 0, 0.1752, 0.2006], ["Sc", "8m", 0.322, 0, 0.2573], ["Sc", "8n", 0.3113, 0.2638, 0], ["Ni", "4e", 0.1492, 0, 0], ["Ni", "4g", 0, 0.3756, 0], ["Ru", "2b", 0, 0.5, 0.5], ["Ru", "2c", 0.5, 0.5, 0]], "relaxed_in": "r²SCAN", "starting_structure": "a calculated one from the Alexandria database"}, "ground_state": {"method": "r²SCAN", "program": "dft", "energy_above_hull_meV_per_atom": 20, "magnetic_order": "ferromagnetic", "kind_of_order_is_decided_in_this_method": false}, "notes_on_the_results": {"notes": ["The plasma frequency is 1.87 eV along b, 1.80 along c and 1.40 along a, with a root mean square of 1.70.", "The resistivity times λ is 27.6 × 10⁻¹⁶ Ω m² along b, 27.7 along c and 39.7 along a, with a harmonic mean of 30.8.", "The mean plasma frequency is 1.16 eV for the majority spin and 1.24 eV for the minority spin, which add in squares. In these sums the two spins have 0.36 and 0.42 states per eV and atom, with root-mean-square velocities of 1.65 and 1.62 × 10⁵ m/s. With one relaxation time, the current's spin polarisation is 7%, in favour of the minority spin.", "The remaining notes are on the crystal's structure and ground state.", "The magnetic order is undecided, since the lowest states are too close to rank with confidence. DFT often gives a metal weak moments that the real one lacks, so this one's may not be real."]}, "run_times": {"this_property": ["r²SCAN single point with band energies, 8 runs (18 atoms, 256 k-points, spin-polarised): from 42 s (bands at 46 k-points) to 2.5 min (bands at 320 k-points) on 16 vCPUs (AMD EPYC), summing to 14 min.", "BoltzTraP2, band interpolation and Boltzmann transport, 4 runs (18 atoms, 22 bands): from 6 s (125 irreducible k-points) to 10 s (729 irreducible k-points) on 4 vCPUs (AMD EPYC), summing to 30 s.", "Together these used 3.9 vCPU-hours."]}}